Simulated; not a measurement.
{"step": "MoO2Br2* → MoO2Br* + Br*", "face": "β-Mo₂N(001)", "about": "Part of a network of reactions for the thermal atomic layer deposition of Mo2N on itself. The slab was cut from the crystal at rev-vdW-DF2's lattice (a = 4.244, c = 7.987 Å), and is 10.3 Å thick, with its lowest 67% of atoms held and Mo and N outermost. In rev-vdW-DF2 it had the lowest surface energy of 12 endings with the film's own formula, of 8 low-index faces that aren't polar, each in its smallest cell. In rev-vdW-DF2's tests of this slab with Cl, CO and an adatom, a finer k-mesh than the energies' moved an energy of adsorption by up to 0.03 eV (1.3%), a wider cell (where the site was the same) by 0.01 eV (0.4%), and more held layers by 0.01 eV (0.6%), where the percentages are of those energies' mean size. In rev-vdW-DF2 3.5% of the bulk crystal's phonon modes are imaginary, down to 125i cm⁻¹, so it may distort, though this slab didn't. By that functional's static energies this ending would take up more N wherever the film is stable, so a lone fragment here binds to a face that would probably be partly covered. Vibrations are taken on a rigid slab, so by the reduced mass the stretch of a bond to one of its N, other than H's, can be a quarter or more too low. The film is taken to be this form of the crystal, though it may grow in another, or be amorphous.", "method": "Plane-wave PAW DFT in our DFT code. rev-vdW-DF2 made the structures and vibrations, from starts that learned potentials proposed, and r²SCAN+rVV10, optB88-vdW and RPBE are single points on those structures. optB88-vdW is close kin to rev-vdW-DF2, so their agreement shows little, and RPBE has no dispersion, so it binds large fragments too weakly. A star marks what is adsorbed. Each fragment is alone in its cell on a clean face, where a film that grows is crowded and rough. Energies are electronic, with no zero-point energy unless they say so. The slab is Mo72N36, with its lowest 72 atoms held, in a cell of 1.08 nm² by 25 Å, with a dipole correction. Its k-mesh is 2×2 shifted for structures and 3×3 shifted for energies, which are extrapolated from a Gaussian smearing of 0.2 eV. Each energy had a search for lower electronic states. rev-vdW-DF2's also tested for a magnet, and the other methods have spin only where it found one. Wavenumbers are with the slab held still, so by the reduced mass the stretch of a bond to one of its atoms is too low, by up to about half where that atom is much the lighter. Reactants and products are each at their lowest found, and apart, from runs that aren't among those timed here. For a metal complex that any cycle doses, a whole silane, H2, O2, O3 and N2O, that is only among the forms in which it lands from the gas. Free molecules and solids were relaxed in rev-vdW-DF2 too, in cells and meshes of their own, and each method has one cutoff for them and the slab. Atoms count as bonded within 1.22 times the sum of their covalent radii plus 0.1 Å, and hollows of different stacking aren't told apart.", "search": "The learned potential PET-MAD began 18 scans and 40 guesses with the bonds half made, and refined the lowest, which it also tried at 24 other places. Another learned potential climbed from 32 copies of the lowest tops. DFT tried 2 of the lowest paths, and a lower one may exist. Moves between sites and conformers are taken to be faster than the step. One calculator jumped between all these structures, which is the likely cause of any warning on its trajectory's energy.", "known_errors": ["Against 15 barriers of small molecules on Ru, Rh, Ir and NiAl, derived from measurements (three are those of functionals that match molecular beams, one of them RPBE), the mean absolute error was 0.41 eV (46% of the mean size) in rev-vdW-DF2, 0.50 (55%) in r²SCAN+rVV10, 0.35 (39%) in optB88-vdW and 0.16 (18%) in RPBE. On average rev-vdW-DF2 put the 7 from the gas 0.56 eV (77%) too low, the 5 splittings on the surface 0.29 eV (31%) too low and the 3 recombinations 0.28 eV (22%) too high. In rev-vdW-DF2, 29 differences between them of over 0.2 eV (0.87 on average) were 58% off, and 86% had the right sign. So rev-vdW-DF2 missed our pass mark (0.2 eV and 25%, with differences under 50% off and 85% right in sign). RPBE met it. Trends between faces are barely tested. No measured case had a halogen, a precursor or a large ligand, or was on Mo or a silicide.", "In all 26 whole reactions that were checked against tabulated enthalpies (of metal halides, carbonyls and RuO₄), all four methods put the way from the gaseous precursor to the film too far uphill, by a mean 1.6 to 1.9 eV a molecule (47% to 57% of the mean size). Their spread doesn't show this error, and how it's shared among the steps is unknown.", "A random 162 steps were searched again on PET-MAD alone, about three times as hard and from another seed. In rev-vdW-DF2 its top was over 0.1 eV lower (about 14% of a typical barrier) in 24, and that much higher in 11. Only 10 of the lower ones were converged saddles that lead to the products, and those were at most 0.5 eV lower.", "As a test of the program alone, VASP made r²SCAN+rVV10 single points on the same structures for 1099 steps of smaller fragments without spin. Its barriers differed from our DFT code's by a mean 0.004 eV (0.6% of their mean size), and by at most 0.03."], "outcome": "The top is a saddle that was converged on DFT's forces, with a negative curvature along its mode. DFT relaxations from its two sides gave the structures before and after it. Those could stop at 0.05 eV/Å, so either may be a shelf and no true minimum.", "top_above_the_reactants_eV": {"rev-vdW-DF2": 0.18, "r²SCAN+rVV10": 0.18, "optB88-vdW": 0.17, "RPBE": 0.2, "range": "0.03 eV, 16% of their mean size (0.01 eV without RPBE)"}, "top_above_the_free_molecule_eV": {"rev-vdW-DF2": -5.33, "r²SCAN+rVV10": -5.95, "optB88-vdW": -5.36, "RPBE": -3.42, "range": "2.53 eV, 50% of their mean size (0.62 eV without RPBE)", "signs": "agree"}, "reaction_energy_eV": {"rev-vdW-DF2": 0.09, "r²SCAN+rVV10": 0.17, "optB88-vdW": 0.11, "RPBE": 0.13, "range": "0.08 eV, 64% of their mean size (0.08 eV without RPBE)", "signs": "agree"}, "rates": {"about": "By transition-state theory, at kT/h over the highest in free energy of the top and the two sides, with no tunnelling, diffusion or count of equivalent paths. Where two fragments meet, a constant is per site, and is to be multiplied by both coverages. The adsorbate's atoms vibrate harmonically on a rigid slab, with imaginary modes and those under 50 cm⁻¹ raised to that, which understates the entropy of what is loosely bound.", "°C": [200, 300, 400], "forward": {"rev-vdW-DF2_zero_point_change_to_the_top_eV": -0.01, "rev-vdW-DF2_prefactor_over_the_top_at_300_°C_per_s": "4.3e+12", "log10_rate_constant_per_s": {"rev-vdW-DF2": [10.8, 11.1, 11.4], "r²SCAN+rVV10": [10.8, 11.1, 11.4], "optB88-vdW": [10.9, 11.2, 11.4], "RPBE": [10.6, 11.0, 11.2], "range": [0.3, 0.2, 0.2], "range_without_RPBE": [0.1, 0.1, 0.0]}}, "backward": {"rev-vdW-DF2_zero_point_change_to_the_top_eV": 0.0, "rev-vdW-DF2_prefactor_over_the_top_at_300_°C_per_s": "7.2e+11", "log10_rate_constant_per_s": {"rev-vdW-DF2": [10.9, 11.1, 11.2], "r²SCAN+rVV10": [11.7, 11.7, 11.7], "optB88-vdW": [11.2, 11.3, 11.4], "RPBE": [11.2, 11.3, 11.4], "range": [0.8, 0.6, 0.5], "range_without_RPBE": [0.8, 0.6, 0.5]}}, "from_the_gas": {"about": "Of an ideal gas that is trapped at every collision, and then either leaves or takes this step, on 15 sites a nm².", "collisions_per_site_and_s_at_10_Pa": [4800.0, 4300.0, 4000.0], "log10_chance_per_collision": {"rev-vdW-DF2": [0.0, 0.0, 0.0], "r²SCAN+rVV10": [0.0, 0.0, 0.0], "optB88-vdW": [0.0, 0.0, 0.0], "RPBE": [0.0, 0.0, 0.0], "range": [0.0, 0.0, 0.0], "range_without_RPBE": [0.0, 0.0, 0.0]}}}, "in_rev-vdW-DF2": {"apart": {"MoO2Br2*": "Mo to 4 Mo; Br to 1 Mo (×2); O to 1 Mo (×2)", "MoO2Br*": "Mo to 4 Mo; Br to 1 Mo; O to 1 Mo (×2)", "Br*": "Br to 4 Mo"}, "along_the_path": {"before": {"eV_against_the_top_on_the_structures_mesh": -0.19, "parting_Mo1–Br2_Å": 2.69, "bonded": "Mo to 4 Mo; Br to 1 Mo (×2); O to 1 Mo (×2)"}, "top": {"eV_against_the_top_on_the_structures_mesh": 0.0, "parting_Mo1–Br2_Å": 3.31, "bonded": "Mo to 4 Mo; Br to 2 Mo; Br to 1 Mo; O to 1 Mo (×2)"}, "after": {"eV_against_the_top_on_the_structures_mesh": -0.04, "parting_Mo1–Br2_Å": 3.85, "bonded": "Mo to 4 Mo; Br to 2 Mo; Br to 1 Mo; O to 1 Mo (×2)"}}, "at_the_top": {"bonds_to_the_slab_Å": {"Mo1–Mo(s)": [2.72, 2.77, 2.91, 3.03], "Br2–Mo(s)": [2.62, 3.03], "Br3–Mo(s)": [2.67], "O4–Mo(s)": [2.01], "O5–Mo(s)": [2.0]}, "own_bonds_Å": {"Mo1–Br3": 2.6, "Mo1–O4": 1.81, "Mo1–O5": 1.84}, "bader_charge_e": -1.55, "bader_charges_e": {"Mo1": 1.35, "Br2": -0.53, "Br3": -0.51, "O4": -0.91, "O5": -0.96}, "work_function_eV": {"clean": 4.15, "with_it": 4.58}, "d_band_centre_of_the_bonded_atoms_when_clean_eV": -0.31, "largest_move_of_a_slab_atom_Å": 0.24, "wavenumbers_cm-1": "49i 59 68 83 109 129 154 177 228 235 316 410 447 688 720", "structure_Å": "Mo1 0.00 0.00 1.73; Br2 2.51 2.14 2.03; Br3 -1.45 2.04 2.43; O4 -1.36 -1.19 1.78; O5 1.45 -1.12 1.82; Mo(s) 1.50 1.63 -0.33; Mo(s) -1.49 -1.29 -0.22; Mo(s) -1.43 1.63 -0.20; Mo(s) 1.42 -1.32 -0.17; Mo(s) 4.47 1.72 -0.25"}}, "doubts": ["Some of these results are doubtful; see the notes after them."], "notes_on_the_results": {"doubts": ["On PET-MAD the molecule broke as it landed in 100 of 112 tries, so it probably also has a faster way to split than this one."]}, "run_times": ["a search for a fragment's poses with the learned potential PET-MAD (113 atoms): 2,644 s on 16 vCPUs (Intel Xeon).", "a search for a step's saddles with the learned potential PET-MAD (113 atoms): 1,156 s on 16 vCPUs (Intel Xeon).", "rev-vdW-DF2 search for a saddle and its ends in our DFT code, with the learned potential PET-MAD choosing the steps (113 atoms): 1,472 s on 16 vCPUs (Intel Xeon).", "rev-vdW-DF2 relaxation of a slab in our DFT code (108 atoms): 56 s on 16 vCPUs (AMD EPYC).", "rev-vdW-DF2 single point on a slab in our DFT code, with a search for lower electronic states, 3 runs (108 to 113 atoms): 35 to 937 s each on 16 vCPUs (AMD EPYC, Intel Xeon).", "r²SCAN+rVV10 single point on a slab in our DFT code, with a search for lower electronic states, 2 runs (108 to 113 atoms): 204 to 332 s each on 16 vCPUs (AMD EPYC, Intel Xeon).", "optB88-vdW single point on a slab in our DFT code, with a search for lower electronic states, 2 runs (108 to 113 atoms): 247 to 301 s each on 16 vCPUs (Intel Xeon).", "RPBE single point on a slab in our DFT code, with a search for lower electronic states, 2 runs (108 to 113 atoms): 98 to 180 s each on 16 vCPUs (AMD EPYC, Intel Xeon).", "searches for saddles and their ends with a learned potential, and not DFT (113 atoms): 27 s on one shared H100.", "rev-vdW-DF2 force constants of an adsorbate by finite differences in our DFT code (113 atoms): 491 s on 16 vCPUs (AMD EPYC)."]}